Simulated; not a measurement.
{"formula": "Ba5(AsO4)3Cl", "space_group": "P6_3/m", "property": "band gap under pressure", "method": {"name": "r²SCAN, from cells of slightly less and more volume with the shape and atoms relaxed, at 0 K", "program": "dft", "known_error": "In our tests of r²SCAN on nine mostly stiff crystals without moments, the gap's dE/d ln V was on average 1.0 eV from the measured one and its dE/dP 7 meV per GPa, though a soft crystal's error per GPa can be many times that."}, "notes": ["The remaining notes are on the crystal's structure and ground state.", "The gap in r²SCAN is typically 20 to 30% too narrow, by our tests."], "structure": {"cell": {"a": 10.588, "c": 7.754}, "sites": [["Ba", "4f", "1/3", "2/3", 0.0017], ["Ba", "6h", 0.0113, 0.2567, 0.25], ["As", "6h", 0.407, 0.3716, 0.25], ["O", "6h", 0.148, 0.6666, 0.25], ["O", "6h", 0.53, 0.1222, 0.25], ["O", "12i", 0.0937, 0.3564, 0.5739], ["Cl", "2b", 0, 0, 0]], "relaxed_in": "r²SCAN", "starting_structure": "a measured one from the Crystallography Open Database"}, "values": {"gap_slope_with_pressure_meV_per_GPa": 67.9, "gap_slope_with_log_volume_eV": -4.04, "least_direct_gap_slope_with_log_volume_eV": -3.96, "hydrostatic_bulk_modulus_GPa": 59.5}, "ground_state": {"method": "r²SCAN", "program": "dft", "energy_above_hull_meV_per_atom": 0, "band_gap_eV": 5.06, "magnetic_order": "none"}, "notes_on_the_results": {"notes": ["With 2% less and more volume (steps of 0.02 in ln V), and the shape and atoms relaxed, the pressure changes by +1.26 and −1.12 GPa, which is a bulk modulus of 59.5 GPa. Each 1% of volume changes a by 0.41% and c by 0.18%.", "The r²SCAN gap changes by +82 meV when squeezed and by −80 meV when stretched, so dE/d ln V is −4.04 eV and dE/dP is 67.9 meV per GPa.", "The least direct gap changes by +81 meV when squeezed and by −78 meV when stretched, so its dE/d ln V is −3.96 eV and its dE/dP is 66.6 meV per GPa."]}, "run_times": {"this_property": ["r²SCAN relaxation in a fixed cell, 5 runs (42 atoms, 80 k-points): from 13 s (1 step) to 34 s (5 steps) on 16 vCPUs (AMD EPYC), summing to 2.0 min.", "r²SCAN single point with band energies, 3 runs (42 atoms, 3×3×3 k-mesh, bands at 21 k-points): 19 to 21 s each on 16 vCPUs (AMD EPYC), summing to 59 s.", "Together these used 48 vCPU-minutes."]}}